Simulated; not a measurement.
{"formula": "NbV3W", "space_group": "C2/m", "property": "electric field gradients and quadrupole couplings", "method": {"name": "r²SCAN", "program": "dft", "known_error": "In our tests on 74 crystals, none a known magnet or with a U, 83 quadrupole couplings lay typically 10% from the measured ones, but small ones can be far off, and in four salts with nearly degenerate d orbitals Fe's Mössbauer splittings were mostly 1.6 to 3 times too large."}, "notes": ["The gradients are for atoms at rest. Vzz is the tensor's principal value of largest size. A coupling is the size of eQVzz/h, for the isotope's tabulated quadrupole moment Q (Stone, IAEA, INDC(NDS)-0833, 2021). A site's number counts its element's sites in the structure's order.", "Spin–orbit coupling is left out, which can move the gradients at and beside W. In our tests it moved some heavy elements' by next to nothing, and Bi's in Bi₂Se₃ by over half.", "We haven't compared a gradient at W with measurement, so the known error doesn't cover it.", "The gradients are those of the magnetic state, whose order, uneven filling of the orbitals or slight distortion can give a site a gradient or an asymmetry that the structure's symmetry forbids. Where it makes a site's atoms differ, the largest is given. An NQR line leaves out the hyperfine field of that order, which would split it."], "caution": "Some of these results are doubtful; see the notes after them.", "structure": {"cell": {"a": 12.892, "b": 4.297, "c": 5.411, "beta": 98.73}, "sites": [["Nb", "4i", 0.1982, 0, 0.1473], ["V", "4i", 0.002, 0, 0.7498], ["V", "4i", 0.1974, 0, 0.643], ["V", "4i", 0.4047, 0, 0.0506], ["W", "4i", 0.4009, 0, 0.5478]], "relaxed_in": "r²SCAN", "starting_structure": "a calculated one from the Alexandria database"}, "values": {"sites": {"Nb": {"Vzz_1e21_V_per_m2": 4.28, "asymmetry": 0.23, "Vzz_axis": "along b", "isotope": "93Nb", "quadrupole_coupling_size_MHz": 33.1, "highest_NQR_line_MHz": 5.49}, "V1": {"Vzz_1e21_V_per_m2": 1.15, "asymmetry": 0.99, "isotope": "51V", "quadrupole_coupling_size_MHz": 1.44, "highest_NQR_line_MHz": 0.276}, "V2": {"Vzz_1e21_V_per_m2": 0.79, "asymmetry": 0.91, "isotope": "51V", "quadrupole_coupling_size_MHz": 0.991, "highest_NQR_line_MHz": 0.194}, "V3": {"Vzz_1e21_V_per_m2": -1.59, "asymmetry": 0.11, "isotope": "51V", "quadrupole_coupling_size_MHz": 2.0, "highest_NQR_line_MHz": 0.428}, "W": {"Vzz_1e21_V_per_m2": -5.81, "asymmetry": 0.74}}}, "ground_state": {"method": "r²SCAN", "program": "dft", "energy_above_hull_meV_per_atom": 87, "magnetic_order": "ferrimagnetic", "kind_of_order_is_decided_in_this_method": false}, "notes_on_the_results": {"notes": ["By Löwdin's projections, Nb's d orbitals hold 4.55 electrons, and dxy + dx²−y² − (dxz + dyz)/2 − dz² is −0.02, with z along the axis of Vzz. These counts move charge from anions to cations, so they compare only between sites with like neighbours, and to about 0.03 electron. A positive imbalance makes Vzz more positive, but uneven p orbitals, which aren't counted, often outweigh it.", "At V1, V2, V3 and W, a coarser mesh of k-points may change the gradient by up to a quarter, or by 0.04 × 10²¹ V/m² where it is small.", "Where the asymmetry is near 1, Vzz's sign and axis say little.", "The remaining notes are on the crystal's structure and ground state.", "DFT often gives a metal weak moments that the real one lacks, so this one's may not be real."]}, "run_times": {"this_property": ["r²SCAN single point with electric field gradients, 2 runs (10 atoms, spin-polarised): 4.7 min (3,072 k-points) and 7.1 min (1,350 k-points) on 16 vCPUs.", "r²SCAN single point (10 atoms, 750 k-points, spin-polarised): 98 s on 16 vCPUs (AMD EPYC).", "Together these used 3.6 vCPU-hours."]}}